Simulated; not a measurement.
{"formula": "Cs2Rb3IO6", "space_group": "C2/m", "property": "relaxed structure and formation energy", "method": {"name": "r²SCAN", "program": "dft", "known_error": "On oxides and halides in our tests, it missed measured formation enthalpies by 0.07 eV per atom and volumes by 1% on average. Its competing phases and elements may have used any of our builds. Put on one zero, their energies agreed within 0.13 meV per atom in nine of ten, but about one magnetic run in fifty ended in another state."}, "notes": ["A learned potential took the relaxation's first steps, and DFT finished it. No distortion of lower symmetry was looked for, except any that an order of spins or orbitals brings, so the crystal may be unstable against one.", "The values with spin–orbit coupling rest on a further run, with no atom moved. All the others leave it out.", "The hull is built from a list of measured and predicted phases of these elements, in the same method. Most of those were relaxed by a learned potential and then loosely by DFT, which in a few left the potential's cell as it was.", "A label such as Rb1 counts that element's sites, in the structure's order.", "The formation energy is relative to bcc Cs, bcc Rb, solid I₂ and O₂ molecules.", "Our list of phases has no other structure of this formula, so none was compared.", "The gap in r²SCAN is typically 20 to 30% too narrow, by our tests."], "values": {"formation_energy_eV_per_atom": -1.294, "energy_above_hull_meV_per_atom": 0, "cohesive_energy_eV_per_atom": 3.12, "band_gap_eV": 2.38, "gap_is_direct": false, "least_direct_gap_eV": 2.4, "density_g_per_cm3": 4.99, "volume_Å3_per_atom": 20.67, "magnetic_order": "none", "formation_energy_with_spin_orbit_eV_per_atom": -1.287, "band_gap_with_spin_orbit_eV": 2.38, "least_direct_gap_with_spin_orbit_eV": 2.4, "dimensions_of_bonding": 3, "is_polar": false, "nearest_neighbours_Å": {"I–O": 1.91, "Rb–O": 2.78, "Cs–O": 2.89}, "neighbours": {"Cs": "6 O (2 at 2.89, 2 at 2.95 and 2 at 3.44 Å)", "Rb1": "6 O (4 at 2.78 and 2 at 3.70 Å) [4 more O at 4.22 to 4.27 Å]", "Rb2": "6 O (4 at 2.89 and 2 at 2.90 Å)", "I": "6 O (2 at 1.91 and 4 at 1.92 Å) [IO₆ octahedron]", "O1": "1 I at 1.91 Å, 2 Cs at 2.89 Å and 3 Rb (2 at 2.89 and 1 at 3.70 Å)", "O2": "1 I at 1.92 Å, 3 Rb (1 at 2.78, 1 at 2.89 and 1 at 2.90 Å) and 2 Cs at 2.95 and 3.44 Å"}, "shortest_distances_of_other_pairs_Å": {"Rb–I": 3.79, "Cs–Rb": 3.79, "Cs–Cs": 3.82, "Rb–Rb": 3.86}, "lowest_mixture_of_other_formulas": [{"formula": "Cs3Rb2IO6", "space_group": "C2/m", "share_of_atoms": 0.667, "formation_energy_eV_per_atom": -1.287, "structure_is_from": "OQMD"}, {"formula": "Rb5IO6", "space_group": "C2/m", "share_of_atoms": 0.333, "formation_energy_eV_per_atom": -1.295, "structure_is_by_analogy": true}], "energy_above_that_mixture_meV_per_atom": -4}, "structure": {"cell": {"a": 6.804, "b": 11.67, "c": 6.737, "beta": 111.98}, "sites": [["Cs", "4g", 0, 0.3249, 0], ["Rb", "2a", 0, 0, 0], ["Rb", "4h", 0, 0.1655, 0.5], ["I", "2d", 0, 0.5, 0.5], ["O", "4i", 0.3362, 0, 0.6772], ["O", "8j", 0.1805, 0.3841, 0.6775]], "relaxed_in": "r²SCAN", "before_relaxation": {"source": "a calculated one from the Open Quantum Materials Database", "space_group": "C2/m", "cell": {"a": 6.712, "b": 11.644, "c": 6.657, "beta": 111.26}, "sites": [["Cs", "4g", 0, 0.3229, 0], ["Rb", "2a", 0, 0, 0], ["Rb", "4h", 0, 0.1661, 0.5], ["I", "2d", 0, 0.5, 0.5], ["O", "4i", 0.3309, 0, 0.6813], ["O", "8j", 0.1829, 0.3828, 0.6799]]}}, "notes_on_the_results": {"notes": ["The relaxed crystal is itself among the listed phases, one from OQMD.", "No moments survive from a start with parallel spins.", "The band gap is indirect, from the zone-boundary point k = (0, 0, 0.5) to Γ. The least direct gap lies at Γ. Here k is in the reciprocal axes of the conventional cell."]}, "run_times": {"relaxation_and_ground_state": ["The learned potential PET-MAD, first guess at the structure, which DFT may not use (12 atoms): 7 s on 4 vCPUs (Intel Xeon).", "r²SCAN single point, 3 runs (12 atoms): from 10 s (3×3×3 k-mesh) to 29 s (180 k-points) on 4 vCPUs (Intel Xeon), summing to 60 s.", "r²SCAN relaxation (12 atoms, 36 k-points, 5 steps): 21 s on 4 vCPUs (Intel Xeon).", "r²SCAN single point with band energies (12 atoms, 36 k-points, bands at 69 k-points): 5 s on 16 vCPUs (AMD EPYC).", "r²SCAN single point with band energies (12 atoms, 36 k-points, bands at 20 k-points): 16 s on 4 vCPUs (Intel Xeon).", "r²SCAN+SOC single point with band energies (12 atoms, 3×3×3 k-mesh, bands at 11 k-points): 13 s on 16 vCPUs (Intel Xeon).", "Together these used 12 vCPU-minutes."]}}